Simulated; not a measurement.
{"formula": "Ta3TeBr7", "space_group": "Cm", "property": "Bader charges", "method": {"name": "r²SCAN+rVV10, with Bader's analysis of the density", "program": "our DFT code", "known_error": "In our tests on over 100 crystals, our DFT code's and VASP's mean charges of an element differed by 0.01 e in the median, and by about 0.3 e at most, in perchlorates, where our DFT code's match a calculation with all the electrons."}, "notes": ["Sites are numbered by element in the order of the structure's list, and are given only where an element's atoms differ by 0.05 e or more.", "A Bader charge is not an oxidation state: in a salt it's usually smaller, and in an alloy it also counts how the atoms share the space.", "Our own script averages the atoms' charges, and gives any maximum of the density on a bond between two like atoms of a non-metal or metalloid to those atoms.", "The values leave out spin–orbit coupling."], "caution": "The crystal's structure or ground state is in some doubt; see the notes after the results.", "values": {"mean_charges_e": {"Ta": 1.46, "Te": -0.46, "Br": -0.56}, "charges_of_unlike_sites_e": {"Br1": -0.52, "Br2": -0.58, "Br3": -0.61, "Br4": -0.52, "Br5": -0.59}, "mean_basin_volumes_Å3": {"Ta": 14.6, "Te": 35.3, "Br": 31.3}}, "structure": {"cell": {"a": 12.409, "b": 7.155, "c": 8.964, "beta": 131.32}, "sites": [["Ta", "2a", 0, 0, 0], ["Ta", "4b", 0.204, 0.2022, 0.0029], ["Te", "2a", 0.9869, 0, 0.687], ["Br", "2a", 0.4247, 0, 0.2594], ["Br", "2a", 0.5371, 0, 0.7972], ["Br", "2a", 0.9025, 0, 0.2085], ["Br", "4b", 0.1704, 0.2509, 0.253], ["Br", "4b", 0.2882, 0.2475, 0.796]], "relaxed_in": "r²SCAN+rVV10", "starting_structure": "a calculated one from the Alexandria database"}, "ground_state": {"method": "r²SCAN+rVV10", "program": "our DFT code", "energy_above_hull_meV_per_atom": 0, "magnetic_order": "none"}, "repeats": [{"of": "Bader's analysis", "report": ["The program critic2 divided VASP's r²SCAN+rVV10 density of our DFT code's structure among the atoms by Bader's method.", "Bader charges, in e, as each element's mean: Ta +1.44, Te −0.44 and Br −0.55.", "Where an element's atoms differ, their charges by site are: Br1 −0.51, Br2 −0.58, Br3 −0.60, Br4 −0.52 and Br5 −0.58."]}], "notes_on_the_results": {"notes": ["The remaining notes are on the crystal's structure and ground state.", "At its size, the gap in r²SCAN+rVV10 is typically 20 to 40% too narrow, by our tests, and can be under half the real one."]}, "run_times": {"this_property": ["Our DFT code, r²SCAN+rVV10 single point with Bader charges (11 atoms, 144 k-points): 18 s on 16 vCPUs (AMD EPYC)."]}}